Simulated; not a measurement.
{"formula": "NaAgBi2S4", "space_group": "I-4m2", "property": "spin–orbit splittings at the band edges", "method": {"name": "r²SCAN with spin–orbit coupling", "program": "dft", "known_error": "In our tests on 11 semiconductors with no atom heavier than tellurium, r²SCAN's split-off energies were typically 5% under the measured ones (in Carrier and Wei, arXiv:cond-mat/0403409), while its gaps are usually too narrow, and its spin splittings have had only one test against measurement (Sakano et al., arXiv:1205.3005)."}, "notes": ["The bands, and so the gap, were made self-consistent with spin–orbit coupling, with no atom moved.", "The remaining notes are on the crystal's structure and ground state.", "r²SCAN puts Cu's and Ag's filled d levels too high, so such a compound's gap is typically 0.6 to 1.1 eV too narrow, and can close.", "With spin–orbit coupling a gap in r²SCAN is usually too narrow, so it needn't be nearer the real one than the gap without."], "structure": {"cell": {"a": 5.618, "c": 11.609}, "sites": [["Na", "2a", 0, 0, 0], ["Ag", "2c", 0, 0.5, 0.25], ["Bi", "2b", 0, 0, 0.5], ["Bi", "2d", 0, 0.5, 0.75], ["S", "4e", 0, 0, 0.2578], ["S", "4f", 0, 0.5, 0.5066]], "relaxed_in": "r²SCAN", "starting_structure": "a calculated one from the Alexandria database"}, "values": {"r²SCAN_gap_without_the_coupling_eV": 0.49, "r²SCAN_gap_with_the_coupling_eV": 0.0}, "ground_state": {"method": "r²SCAN", "program": "dft", "energy_above_hull_meV_per_atom": 34, "magnetic_order": "none"}, "notes_on_the_results": {"notes": ["With the coupling any gap is under 0.05 eV in this functional, so there are no band edges to tell of.", "HSE06 with the coupling keeps a gap, of 0.06 eV.", "The remaining notes are on the crystal's structure and ground state.", "Spin–orbit coupling takes the ground state's density of states at the Fermi level from 0.00 to 0.07 per eV per atom."]}, "run_times": {"this_property": ["r²SCAN+SOC single point with band energies (8 atoms, 75 k-points, with a search for the band edges over many further k-points): 27 s on 16 vCPUs (Intel Xeon)."]}}